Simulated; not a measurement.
{"formula": "Ni3RuSi4", "space_group": "Pm", "property": "Mössbauer parameters", "of": {"nucleus": "99Ru"}, "method": {"name": "r²SCAN", "program": "dft", "known_error": "In our tests its isomer shifts missed 11 measured ones by 0.06 mm/s on average, of a range of 1.9."}, "notes": ["The parameters are for atoms at rest. Velocities are for the γ ray of 89.4 keV. The coupling is eQVzz, for the excited level's tabulated quadrupole moment Q of +231 mb (Stone, IAEA, INDC(NDS)-0833, 2021).", "The isomer shift is against Ru metal, from the density at the nucleus by a straight line that is fitted to the measured shifts of 11 sites. Four of those are complex ions, which we calculated in salts of our own choice. We haven't compared this nucleus's calculated couplings with measured ones.", "Where the asymmetry is near 1, the signs and Vzz's axis say little."], "values": {"sites": {"Ru": {"isomer_shift_mm_per_s": -0.3, "quadrupole_coupling_mm_per_s": 0.63, "Vzz_1e21_V_per_m2": 8.1, "asymmetry": 0.86, "Vzz_axis": "along b"}}}, "structure": {"cell": {"a": 5.389, "b": 3.056, "c": 5.982, "beta": 89.87}, "sites": [["Ni", "1a", 0, 0, 0], ["Ni", "1a", 0.4945, 0, 0.1054], ["Ni", "1b", 0.5053, 0.5, 0.4893], ["Ru", "1b", 0.0048, 0.5, 0.6107], ["Si", "1a", 0.3228, 0, 0.7377], ["Si", "1a", 0.814, 0, 0.3542], ["Si", "1b", 0.1833, 0.5, 0.2323], ["Si", "1b", 0.6838, 0.5, 0.8737]], "relaxed_in": "r²SCAN", "starting_structure": "a calculated one, made by putting other elements into a structure from the Materials Project or the Crystallography Open Database and relaxing it with the learned potential PET-OMat"}, "ground_state": {"method": "r²SCAN", "program": "dft", "energy_above_hull_meV_per_atom": 7, "magnetic_order": "none"}, "notes_on_the_results": {"notes": ["By Löwdin's projections, Ru's d orbitals hold 7.57 electrons, and dxy + dx²−y² − (dxz + dyz)/2 − dz² is +0.09, with z along the axis of Vzz. These counts move charge from anions to cations, so they compare only between sites with like neighbours, and to about 0.03 electron. A positive imbalance makes Vzz more positive, but uneven p orbitals, which aren't counted, often outweigh it."]}, "run_times": {"this_property": ["r²SCAN single point with electric field gradients, 2 runs (8 atoms): 30 s (1,872 k-points) and 64 s (3,960 k-points) on 16 vCPUs (AMD EPYC).", "r²SCAN single point (8 atoms, 864 k-points): 23 s on 16 vCPUs (AMD EPYC).", "Together these used 31 vCPU-minutes."]}}